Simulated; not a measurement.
{"formula": "CoNiSi", "space_group": "Pnma", "property": "magnetic ground state among collinear orders", "method": {"name": "r²SCAN", "program": "dft", "known_error": "On metals of V to Ni other than oxides and halides in our tests, it told rightly whether a magnet has a net moment or is an antiferromagnet in 82 of 96, made strong magnets' net moments 14% too large on average, and gave moments to 13 of 22 that have no magnetic order. Its competing phases and elements may have used any of our builds. Put on one zero, their energies agreed within 0.13 meV per atom in nine of ten, but about one magnetic run in fifty ended in another state."}, "notes": ["The moments are spins alone, and a site's is that within a sphere whose radius is about 0.4 of its atom's shortest bond.", "Moments that are too large can reverse the polarisation's sign, as they do in iron.", "A crystal with this formula and space group has been made, but this one began from another, predicted structure, and needn't have the same arrangement of atoms.", "r²SCAN puts the magnetic metals Cr, Fe and Co too low in energy beside many of their compounds, so one that has been made can seem unstable, most of all where that element is among its competing phases.", "In our tests r²SCAN made most magnetic metals' net moments too large, a few by over half. A weak moment can be several times too large, and even a large one may not be real."], "caution": "Some of these results are doubtful; see the notes after them.", "values": {"magnetic_order": "ferromagnetic", "kind_of_order_is_decided_in_this_method": false, "net_moment_μB_per_formula_unit": 0.57, "magnetisation_T": 0.21, "site_moments_μB": {"Co": 0.8, "Ni": -0.13, "Si": -0.03}, "spin_polarisation_at_fermi_level_percent": -1, "list_of_orders": [{"order": "parallel spins", "energy_meV_per_magnetic_atom": 0}, {"order": "spins opposed in none of the Co–Co pairs at 2.48 Å and half at 3.98 Å", "energy_meV_per_magnetic_atom": 0.4}, {"order": "spins opposed in none of the Co–Co pairs at 2.48 Å and all at 3.98 Å", "energy_meV_per_magnetic_atom": 3.7}, {"order": "spins opposed in all of the Co–Co pairs at 2.48 Å and all at 3.98 Å", "energy_meV_per_magnetic_atom": 7.0}]}, "structure": {"cell": {"a": 6.46, "b": 2.621, "c": 7.524}, "sites": [["Co", "4c", 0.1181, 0.25, 0.0959], ["Ni", "4c", 0.0485, 0.25, 0.6457], ["Si", "4c", 0.2597, 0.25, 0.37]], "relaxed_in": "r²SCAN", "starting_structure": "a calculated one from the Alexandria database"}, "ground_state": {"method": "r²SCAN", "program": "dft", "energy_above_hull_meV_per_atom": 71}, "notes_on_the_results": {"notes": ["By their coarse meshes of k-points, the list's energies can be several meV off.", "The polarisation is averaged over about 0.1 eV, and is negative since it favours the minority spin.", "Another structure of this formula, one from the Materials Project in space group Pnma too but with its atoms arranged differently, lies 65 meV per atom below the crystal.", "The magnetic order is undecided, since the lowest states are too close to rank with confidence. One of them has opposed spins and no net moment, and the values are for another.", "This is the lowest state found from 15 collinear starts. The list's distances and energies, per Co, are from rougher runs with fewer k-points, on the structure relaxed from parallel spins. The list leaves out further states, from +9.5 up."]}}